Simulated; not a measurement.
{"formula": "SrIn2S4", "space_group": "Fddd", "property": "point defect", "of": {"defect": "interstitial H"}, "method": {"name": "HSE06 supercell at one k-point, with the atoms held where r²SCAN+rVV10 left them after a search in PBEsol, and corrected for its size", "program": "VASP 6.6.1, with our DFT code for the band gap and the permittivities, and pydefect 0.10.1 for the correction", "known_error": "Hydrogen's levels were 0.09 eV from measured ones on average in eight semiconductors, though in wide gaps it came out deep where a shallow state is also seen."}, "notes": ["Charges from +1 to −1 were calculated, in a supercell of 56 atoms whose images lie 12.3 Å apart. There, at one mean-value k-point, away from Γ, VASP relaxed eleven defect structures with PBEsol, and then, with r²SCAN+rVV10, the best at each charge that the defect held. A relaxation stops, often at its first step in the second functional, once it is predicted to gain under 4 meV more in the first or 8 meV in the second, and that gain is counted. One that runs out of steps may have up to 50 meV left. The size correction (after Kumagai and Oba) uses a static permittivity of 8.1 to 10.9 by axis.", "Only its likeliest places were calculated, so a lower one may have been missed. Only the nearest neighbours are listed, so longer bonds may be left out.", "The remaining notes are on the crystal's structure and ground state.", "The gap in r²SCAN+rVV10 is typically 20 to 30% too narrow, by our tests."], "caution": "Some of these results are doubtful; see the notes after them.", "structure": {"origin_choice": 2, "cell": {"a": 13.066, "b": 20.901, "c": 21.098}, "sites": [["Sr", "8a", 0.125, 0.125, 0.125], ["Sr", "8b", 0.125, 0.125, 0.625], ["Sr", "16f", 0.125, 0.3717, 0.125], ["In", "32h", 0.0911, 0, 0.9464], ["In", "32h", 0.1242, 0.2507, 0.488], ["S", "32h", -0.0011, 0.0895, 0.9997], ["S", "32h", 0.006, 0.0016, 0.1565], ["S", "32h", 0.0014, 0.0888, 0.5], ["S", "32h", 0.0182, -0.0014, 0.6628]], "relaxed_in": "r²SCAN+rVV10", "starting_structure": "a measured one from the Crystallography Open Database"}, "values": {"host_band_gap_eV": 3.22, "stable_charges": [1, -1], "transition_levels": [{"charges": "+1/-1", "above_valence_band_eV": 2.32, "below_conduction_band_eV": 0.9}]}, "ground_state": {"method": "r²SCAN+rVV10", "program": "our DFT code", "energy_above_hull_meV_per_atom": 0, "magnetic_order": "none"}, "notes_on_the_results": {"notes": ["VASP then ran HSE06 on four of the defect's structures and on the perfect cell, with the atoms held. Those are the states that were stable in r²SCAN or might become so, and the hybrid hasn't tested any other charge. The valence-band top is the perfect cell's highest level, moved by r²SCAN's step from its k-point to the true top, and the gap of 3.2 eV is HSE06's by our DFT code.", "As the Fermi level rises through the gap, the defect's charge goes from +1 to −1. (+1/−1) lies 2.32 eV above the valence-band top and 0.90 eV below the conduction-band bottom. It takes more than one electron at once (negative U), and there the charge 0 lies 0.49 eV higher.", "Counting from the valence-band top, the study from r²SCAN+rVV10's energies, in the same gap, has (+1/−1) at 2.20 eV.", "At a charge of +1, it has 1 S at 1.33 Å. At a charge of −1, it has 1 In at 1.82 Å, and one In atom has moved 0.7 Å towards it.", "HSE06 often makes so wide a gap too narrow, by a few tenths of an eV or, in the widest, by over 2 eV, so levels may lie further from one edge or both than is given, and one just inside the true gap may be missed."]}, "run_times": {"this_property": ["Our DFT code, r²SCAN single point, 2 runs (56 atoms): 15 s (2×2×2 k-mesh) and 24 s (3×3×3 k-mesh) on 16 vCPUs (AMD EPYC).", "Our DFT code, r²SCAN single point with band energies, 2 runs (56 atoms, 2×2×2 k-mesh): 33 s (bands at 11 k-points) and 68 s (bands at 36 k-points) on 16 vCPUs (AMD EPYC).", "Our DFT code, HSE06 single point with band energies (56 atoms, 4 k-points, bands at 2 k-points): 4.2 min on 32 vCPUs (AMD EPYC).", "Our DFT code, r²SCAN single point with band energies (56 atoms, 3×3×3 k-mesh, bands at 4 k-points): 26 s on 16 vCPUs (AMD EPYC).", "Our DFT code, r²SCAN DFPT Γ-point phonons, permittivity and Born charges with their ground state (56 atoms, 16 k-points, further k-points of its own for the field's response): 10 min on 16 vCPUs (AMD EPYC).", "pydefect, finite-size charge corrections, 18 runs: 2 to 4 s each on 4 vCPUs, summing to 48 s.", "Its runs, timed or not, include those on the perfect crystal, and the semilocal search for the defect's structures."]}}